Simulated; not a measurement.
{"formula": "Sr2NF", "space_group": "Fd-3m", "property": "surface energy and band edges", "of": {"face": "(1 1 1)", "terminations": ["half a plane of Sr, with Sr at 0.11 Å beneath it as cut", "half a plane of Sr, with NF3 at 1.59 Å beneath it as cut"]}, "method": {"name": "r²SCAN on a slab", "program": "dft"}, "notes": ["Those differ slightly, which adds to the error of any difference between the runs, and can by itself fail a check.", "The cut leaves half of one plane on each side, and a face that ends in a whole plane can have very different values.", "The cut breaks 15.3 Sr–F (2.76 Å) and 9.2 Sr–N (2.57 Å) bonds per nm², for the two new faces together.", "The slab's two sides differ, so its energy and stress are their means, and any pair of numbers is in the order of the terminations.", "The slab is bare and stoichiometric. A learned potential (PET-OMat) chose its cut.", "The remaining notes are on the crystal's structure and ground state.", "The gap in r²SCAN is typically 20 to 30% too narrow, by our tests."], "caution": "Some of these results are doubtful; see the notes after them.", "values": {"mean_surface_energy_J_per_m2": null, "ionisation_energy_eV": null, "electron_affinity_eV": null}, "structure": {"origin_choice": 2, "cell": {"a": 10.644}, "sites": [["Sr", "32e", 0.2411, 0.2411, 0.2411], ["N", "16c", 0, 0, 0], ["F", "16d", 0.5, 0.5, 0.5]], "relaxed_in": "r²SCAN", "starting_structure": "a calculated one from the Open Quantum Materials Database", "slab": {"atoms": 96, "thickness_A": 18.4, "surface_cell": {"a": 7.53, "b": 13.04, "gamma": 90.0}}}, "ground_state": {"method": "r²SCAN", "program": "dft", "energy_above_hull_meV_per_atom": 0, "magnetic_order": "none"}, "notes_on_the_results": {"notes": ["As cut, the slab has an electric field inside, from a polar cut or from charge that passes between its sides, and it wasn't relaxed. Another termination of this face needn't have one. Such a field tilts a slab's levels, and makes its energy depend on its thickness. So its figures are unreliable, and none is given as a value."], "on_the_method": {"known_error": "None applies, since it gives no value."}}, "run_times": {"this_property": ["The learned potential PET-OMat, first guess at the structure, which DFT may not use (16 atoms): 10 s on 4 vCPUs (AMD EPYC).", "The learned potential PET-OMat, screening and relaxations of candidate slabs, 4 runs (at most 128 atoms): from 45 s to 2.2 min (both of those: 1 face) on 16 vCPUs, summing to 6.6 min.", "r²SCAN relaxation in a fixed cell, 6 runs (cell with vacuum): from 15 s (32 atoms, 9 k-points, 4 steps) to 3.5 min (128 atoms, 9 k-points, 4 steps) on 16 vCPUs (AMD EPYC), summing to 9.3 min.", "r²SCAN single point, 9 runs: from 12 s (16 atoms, 45 k-points) to 44 s (48 atoms, 9 k-points, cell with vacuum) on 4 vCPUs (AMD EPYC), summing to 3.3 min.", "r²SCAN single point, 15 runs: from 32 s (80 atoms, 4 k-points, cell with vacuum) to 13 min (96 atoms, 40 k-points, cell with vacuum) on 16 vCPUs (AMD EPYC), summing to 40 min.", "r²SCAN single point (192 atoms, 20 k-points, cell with vacuum): 14 min on 32 vCPUs (AMD EPYC).", "r²SCAN single point with band energies, 3 runs (9 k-points, bands at 10 k-points, cell with vacuum): from 26 s (48 atoms) to 5.7 min (128 atoms) on 16 vCPUs (AMD EPYC), summing to 11 min.", "r²SCAN single point with band energies (16 atoms, 3×3×3 k-mesh, bands at 1 k-point): 7 s on 4 vCPUs (AMD EPYC).", "HSE06 single point with band energies (16 atoms, 3×3×3 k-mesh, bands at 2 k-points): 25 s on 16 vCPUs (AMD EPYC).", "HSE06 single point (32 atoms, 4 k-points, cell with vacuum): 4.1 min on 16 vCPUs (AMD EPYC).", "HSE06 single point, 2 runs (80 atoms, 4 k-points, cell with vacuum): 94 min to 1.7 h each on 32 vCPUs (AMD EPYC).", "r²SCAN single point, 2 runs (96 atoms, cell with vacuum): 5.8 min (6 k-points) and 45 min (40 k-points) on 16 vCPUs (AMD EPYC).", "Together these used 144 vCPU-hours.", "These runs were for 7 cuts of its faces together."]}}